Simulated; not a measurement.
{"formula": "SiSe2", "space_group": "Ibam", "property": "point defect", "of": {"defect": "Se vacancy"}, "method": {"name": "DD-RSH-CAM supercell at one k-point, with the atoms relaxed from where r²SCAN+rVV10 left them after a search in PBEsol, and corrected for its size, with r²SCAN+rVV10's changes of energy in a larger supercell of 96 atoms", "program": "VASP 6.6.1, with our DFT code for the band gap and the permittivities, and pydefect 0.10.1 for the correction", "known_error": "Seven anion vacancies' levels were 0.2 eV from measured ones on average; those tests had no larger supercell and no relaxation in the hybrid."}, "notes": ["Charges from +2 to −2 were calculated, in a supercell of 48 atoms whose images lie 11.7 Å apart. There, at one mean-value k-point, away from Γ, VASP relaxed 13 defect structures with PBEsol, and then, with r²SCAN+rVV10, the best at each charge that the defect held. A relaxation stops, often at its first step in the second functional, once it is predicted to gain under 4 meV more in the first or 8 meV in the second, and that gain is counted. One that runs out of steps may have up to 50 meV left. The size correction (after Kumagai and Oba) uses a static permittivity of 4.3 to 9.2 by axis.", "The remaining notes are on the crystal's structure and ground state.", "A real form can lie above another if it is made at high pressure or temperature. DFT can also misrank two forms, as r²SCAN puts rutile above anatase, and hcp Co above bcc.", "The gap in r²SCAN+rVV10 is typically 20 to 30% too narrow, by our tests."], "caution": "Some of these results are doubtful; see the notes after them.", "values": {"host_band_gap_eV": 3.47, "stable_charges": null, "transition_levels": [{"charges": "+2/0", "above_valence_band_eV": null, "below_conduction_band_eV": null}, {"charges": "0/-1", "above_valence_band_eV": null, "below_conduction_band_eV": null}]}, "structure": {"cell": {"a": 5.999, "b": 9.57, "c": 5.849}, "sites": [["Si", "4a", 0, 0, 0.25], ["Se", "8j", 0.2146, 0.1244, 0]], "relaxed_in": "r²SCAN+rVV10", "starting_structure": "a measured one from the Crystallography Open Database"}, "ground_state": {"method": "r²SCAN+rVV10", "program": "our DFT code", "energy_above_hull_meV_per_atom": 15, "magnetic_order": "none"}, "notes_on_the_results": {"notes": ["VASP then relaxed the perfect cell and four of the defect's structures in DD-RSH-CAM, on the same lattice but without dispersion forces. The perfect cell's atoms moved by up to 0.03 Å, which gained 0.32 eV, and the defect's structures were given the same moves beforehand. The valence-band top is the perfect cell's highest level, moved by r²SCAN's step from its k-point to the true top. The gap of 3.47 eV is DD-RSH-CAM's by our DFT code on r²SCAN's structure, plus the 0.18 eV by which relaxing widened it at the cell's k-point. DD-RSH-CAM's share of exact exchange falls from 100% at short range to 21% at long range, which is the inverse of the crystal's electronic permittivity, and is half way between at 0.4 Å.", "With r²SCAN+rVV10, VASP also relaxed the states that are stable or nearly so in a larger supercell, of 96 atoms whose images lie 15.1 Å apart, and corrected them likewise. That changed their energies by −0.19 eV at 0 and −0.10 eV at −1. DD-RSH-CAM wasn't run in that cell, and its energies at those charges are given the same changes.", "As the Fermi level rises through the gap, the defect's charge seems to go from +2 to 0, then −1. (+2/0) isn't settled: at a charge of +1, no state was found that holds its electron, but with a calculated band mass of 0.66 free-electron masses that would be bound too tightly for a hydrogen-like model. Whatever that state's energy, the charges +2 and 0 cross 0.05 eV above the valence-band top and 3.42 eV below the conduction-band bottom. The charge of 0 may not be stable at all, since the state at a charge of +1 may lie lower. (0/−1) isn't settled, and came out 3.24 eV above the valence-band top and 0.23 eV below the conduction-band bottom.", "Counting from the valence-band top, the study from r²SCAN+rVV10's energies, in HSE06's gap of 2.6 eV, has no level in the gap.", "At a charge of +2, its 2 nearest Si (at first 2.26 Å away) move about 0.55 Å outwards. At a charge of 0, its 2 nearest Si (at first 2.26 Å away) move by under 0.05 Å on average. At a charge of −1, with one unpaired electron and 76% of the atoms' spin on two Si and two Se, its 2 nearest Si (at first 2.26 Å away) move about 0.2 Å inwards.", "At a charge of −2 it can rearrange, but the best such structure that was found misses being stable by 0.32 eV where it comes nearest: its 2 nearest Si (at first 2.26 Å away) move about 0.45 Å inwards.", "The defect's own relaxation in DD-RSH-CAM gained 0.30 eV at +2, 0.00 eV at 0, 0.02 eV at −1 and 0.02 eV at −2.", "The following capture's numbers are only for information, and aren't settled, since its level isn't. At a charge of −1 the defect can capture a hole from the valence-band top, which frees 3.24 eV. The atoms then move, by 5.4 amu^½ Å in mass-weighted distance, and give 0.61 eV to phonons, so the emission peaks at 2.63 eV. Of that relaxation, 0.07 eV is the correction for the cell's size, mostly for the ions' polarisation beyond it. The motion and its forces are only those within the cell. By the forces that set off that motion, the phonons' mean energy is 24 meV, and so the Huang–Rhys factor is 25. That makes the band 0.29 eV wide at half its height in the cold, and 0.43 eV at 300 K. The two states' parabolas cross 2.8 eV up, which is the classical barrier to capture without light. Any error in DD-RSH-CAM's gap passes into these energies.", "The remaining notes are on the crystal's structure and ground state.", "The crystal lies 15 meV per atom above another structure of this formula, one built by analogy with a form of SiS₂, in space group P2_1/c, whose strongest bonds, judged by their lengths, form layers."]}, "run_times": {"this_property": ["Our DFT code, r²SCAN DFPT permittivity and Born charges with their ground state (6 atoms, 5×5×5 k-mesh, further k-points of its own for the field's response): 10 s on 16 vCPUs (AMD EPYC).", "Our DFT code, RPA@r²SCAN dielectric matrix at one q-point with its ground state (6 atoms, 4 k-points, 700 empty bands, 150 eV screening cutoff): 10 s on 16 vCPUs (Intel Xeon).", "Our DFT code, DD-RSH-CAM single point (6 atoms, 4×4×4 k-mesh): 27 s on 16 vCPUs (AMD EPYC).", "Our DFT code, DD-RSH-CAM's screened stand-in single point with band energies (6 atoms, 4×4×4 k-mesh, bands at 2 k-points): 27 s on 16 vCPUs (Intel Xeon).", "Our DFT code, r²SCAN single point, 2 runs (6 atoms): 4 s (72 k-points) and 8 s (245 k-points) on 4 vCPUs (Intel Xeon 6975P-C).", "Our DFT code, r²SCAN single point with band energies, 3 runs (6 atoms): from 4 s (5×5×5 k-mesh, bands at 4 k-points) to 15 s (72 k-points, bands at 78 k-points) on 4 vCPUs, summing to 25 s.", "Our DFT code, HSE06 single point with band energies (6 atoms, 4×4×4 k-mesh, bands at 2 k-points): 30 s on 16 vCPUs (Intel Xeon).", "Our DFT code, r²SCAN DFPT Γ-point phonons, permittivity and Born charges with their ground state (6 atoms, 5×5×5 k-mesh, further k-points of its own for the field's response): 60 s on 4 vCPUs (Intel Xeon Platinum 8488C).", "pydefect, finite-size charge corrections, 18 runs: 1 to 3 s each on 4 vCPUs, summing to 41 s.", "Its runs, timed or not, include those on the perfect crystal, and the semilocal search for the defect's structures."]}}